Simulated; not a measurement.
{"formula": "TlInSnCl6", "space_group": "P312", "property": "relaxed structure and formation energy", "method": {"name": "r²SCAN+rVV10", "program": "our DFT code"}, "notes": ["A learned potential took the relaxation's first steps, and DFT finished it. No distortion of lower symmetry was looked for, except any that an order of spins or orbitals brings, so the crystal may be unstable against one.", "The values with spin–orbit coupling rest on a further run, with no atom moved. All the others leave it out. In our tests on six compounds, our DFT code and VASP differed by 0.01 eV per atom on average in the coupling's effect on the formation energy.", "The hull is built from a list of measured and predicted phases of these elements, in the same method. Most of those were relaxed by a learned potential and then loosely by DFT, which in a few left the potential's cell as it was.", "Without spin–orbit coupling, which lowers free atoms of Tl, Pb, Bi and Po, the cohesive energy is too high.", "The formation energy is relative to hcp Tl, fcc In, grey Sn and Cl₂ molecules.", "Our list of phases has no other structure of this formula, so none was compared.", "Without spin–orbit coupling, the gap in r²SCAN+rVV10 of a halide of Tl or Pb is typically about 10% too narrow.", "With spin–orbit coupling a gap in r²SCAN+rVV10 is usually too narrow, so it needn't be nearer the real one than the gap without."], "values": {"formation_energy_eV_per_atom": -1.291, "energy_above_hull_meV_per_atom": 53, "cohesive_energy_eV_per_atom": 3.11, "band_gap_eV": 2.81, "gap_is_direct": false, "least_direct_gap_eV": 3.06, "density_g_per_cm3": 3.85, "volume_Å3_per_atom": 31.17, "magnetic_order": "none", "formation_energy_with_spin_orbit_eV_per_atom": -1.265, "band_gap_with_spin_orbit_eV": 2.67, "least_direct_gap_with_spin_orbit_eV": 2.92, "dimensions_of_bonding": 3, "is_polar": false, "nearest_neighbours_Å": {"In–Cl": 2.53, "Sn–Cl": 2.84, "Tl–Cl": 3.16}, "neighbours": {"Tl": "6 Cl at 3.16 Å [TlCl₆ octahedron, angles 83 to 94°]", "In": "6 Cl at 2.53 Å [InCl₆ octahedron, angles 87 to 95°]", "Sn": "6 Cl at 2.84 Å [SnCl₆ octahedron, angles 76 to 95°]", "Cl": "1 In at 2.53 Å, 1 Sn at 2.84 Å and 1 Tl at 3.16 Å"}, "lowest_mixture_of_other_formulas": [{"formula": "TlSn2Cl5", "space_group": "I4/mcm", "share_of_atoms": 0.444, "formation_energy_eV_per_atom": -1.239, "structure_is_by_analogy": true}, {"formula": "InCl3", "space_group": "C2/m", "share_of_atoms": 0.37, "formation_energy_eV_per_atom": -1.461, "structure_is_by_analogy": true}, {"formula": "Tl3InCl6", "space_group": "P4_2/m", "share_of_atoms": 0.185, "formation_energy_eV_per_atom": -1.358, "structure_is_by_analogy": true}], "energy_above_that_mixture_meV_per_atom": 53}, "structure": {"cell": {"a": 7.06, "c": 6.498}, "sites": [["Tl", "1a", 0, 0, 0], ["In", "1d", "1/3", "2/3", 0.5], ["Sn", "1f", "2/3", "1/3", 0.5], ["Cl", "6l", 0.033, 0.3857, 0.2719]], "relaxed_in": "r²SCAN+rVV10", "before_relaxation": {"source": "a calculated one from the Alexandria database", "space_group": "P312", "cell": {"a": 7.146, "c": 6.857}, "sites": [["Tl", "1a", 0, 0, 0], ["In", "1d", "1/3", "2/3", 0.5], ["Sn", "1f", "2/3", "1/3", 0.5], ["Cl", "6l", 0.0324, 0.3838, 0.2827]]}}, "notes_on_the_results": {"notes": ["Through its 6 Cl, Tl shares corners with 6 In and 6 Sn. Through its 6 Cl, In shares edges with 3 Sn, and corners with 6 Tl. Through its 6 Cl, Sn shares edges with 3 In, and corners with 6 Tl.", "No moments survive from a start with parallel spins.", "The band gap is indirect, from Γ to a point near k = (0.33, 0.33, 0.28). The least direct gap lies at a point near k = (0.33, 0.33, 0.24). Here k is in the reciprocal axes of the conventional cell."], "on_the_method": {"known_error": "On compounds with a large volume per atom in our tests, it missed measured formation enthalpies by 0.06 eV per atom and volumes by 1.7% on average. Its competing phases and elements may have used any of our builds. Put on one zero, their energies agreed within 0.13 meV per atom in nine of ten, but about one magnetic run in fifty ended in another state."}}, "run_times": {"relaxation_and_ground_state": ["The learned potential PET-MAD, first guess at the structure, which DFT may not use (9 atoms): 15 s on 4 vCPUs (AMD EPYC).", "Our DFT code, r²SCAN+rVV10 single point, 2 runs (9 atoms): 11 s (3×3×3 k-mesh) and 22 s (4×4×4 k-mesh, spin-polarised) on 4 vCPUs (Intel Xeon).", "Our DFT code, r²SCAN+rVV10 relaxation (9 atoms, 4×4×4 k-mesh, 7 steps): 25 s on 4 vCPUs (Intel Xeon).", "Our DFT code, r²SCAN+rVV10 relaxation (9 atoms, 150 k-points, 2 steps): 10 s on 16 vCPUs (Intel Xeon).", "Our DFT code, r²SCAN+rVV10 single point with band energies, 2 runs (9 atoms, 4×4×4 k-mesh): 18 s (bands at 10 k-points) and 27 s (bands at 49 k-points) on 4 vCPUs (Intel Xeon).", "Our DFT code, r²SCAN+rVV10+SOC single point with band energies, 2 runs (9 atoms, 3×3×3 k-mesh): 9 s (with a search for the band edges over many further k-points) and 16 s (bands at 12 k-points) on 16 vCPUs (Intel Xeon).", "Together these used 17 vCPU-minutes."]}}